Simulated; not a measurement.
{"material": "amorphous Al₂O₃", "defect": "Os in place of Al", "method": "These results are calculated by density functional theory, in the hybrid HSE06 unless a key names another functional. The film is modelled by 6 periodic cells, with no surface, which were chosen from 8 for a low energy and a wide gap. First the learned potential PET-MAD-S 1.6 quenched them from the melt at about 60 K/ps, with springs to keep hot anions from pairing. r²SCAN then aged each by keeping whichever of over 100 local disturbances lowered it, and r²SCAN+rVV10 relaxed it to zero stress. Plain r²SCAN then relaxed its atoms once more. Each site is a random Al atom of a cell. The film only relaxes about the defect, and isn't melted or annealed with it, so an impurity that was there during growth may be bonded otherwise. Our plane-wave PAW DFT code relaxed each charge at fixed volume and spin, first in r²SCAN (500 eV) from distorted starts and from the neighbouring charges' structures, and then in HSE06 (450 eV) from the best of those, at the k-point (¼, ¼, ¼), with Γ too for the band edges. Spin–orbit coupling and zero-point motion are left out. Charged cells have Kumagai and Oba's correction, and vertical levels that of Gake et al., both in our own code, with the film's dielectric constants from perturbation theory in r²SCAN, at Γ in one to three of its cells.", "known_error": "In our tests, mostly on vacancies, H and main-group guests in oxides and nitrides, a site's thermodynamic level in HSE06 moved by 0.05 eV in VASP at the same structures (root mean square), by 0.2 in a cell four times as large, and by 0.2 with 60% more starts, which moved a mean of six sites by 0.1. Most hardly moved, and a few by 1 eV or more. Those starts moved HSE06's vertical levels by 0.4 eV, and formation energies in both HSE06 and r²SCAN by 0.2, apart from two sites in Si₃N₄. Where we compared them, HSE06's gaps of such cells lay from about 1.5 eV under measured ones (SiO₂ and AlN) to about 1 over (Nb₂O₅), so whether a level near an edge is in a real film's gap isn't settled.", "check_against_measurements": "In HSE06, eleven vertical levels in amorphous oxides were 0.9 eV from measured absorption, photoemission and detrapping energies (root mean square), which misses our bar of 0.6, though an absorption also has the attraction that these leave out. The error in a change was 1.2 eV, against 2.1 for predicting none. HSE06's thermodynamic levels in two silicate glasses failed against redox potentials in melts: under 80% of pairs were in order, and changes were worse than predicting none. A melt compensates each charge and these cells don't, and the errors follow the defect's charge, by about 1 eV for each unit.", "definitions": "A level is the Fermi level at which two relaxed charges are equal in energy, whatever barrier lies between them. A vertical level keeps the atoms of its first charge, and has no attraction between electron and hole. Each method's edges are its own highest filled and lowest empty levels of the same cell with nothing added. They can be tail states, and they and the film's own traps can lie on the miscoordinated atoms that a fast quench leaves. U is the level at which a charge gains an electron less that at which it loses one. It is given only at sites where every carrier is on or beside the defect, and the spin on the Os changes in both steps with no bond between anions made or broken, so its mean needn't be the difference of the mean levels. A carrier counts as spread if under about half of it lies in a sphere of 15 atoms' volume. So small a cell can't hold a shallow, hydrogen-like state. A state with no unpaired electron is spin-restricted. Each method has its own state of each charge, which is the lowest that it found, except that one with a spread carrier has to be 0.7 eV lower to count, and one with a carrier trapped elsewhere 0.5 eV. Charges that weren't tried can be lower, as the film itself can trap further carriers. A bond is any contact within 0.45 Å of the covalent radii's sum that no third atom bridges at over 80°. Formation energies have the Fermi level at the method's own valence edge, and exchange atoms with hcp Os and fcc Al. They leave out what the glass itself gained, where undoing the defect shows a gain. If the Os held all the change, its formal valence would be the charge plus 3. An atom's spin or share is that in its Voronoi cell.", "charges_tried": ["+3", "+2", "+1", "0", "−1"], "site": "4 of 6", "place_angstrom": [3.32, 6.19, 6.44], "bonds_of_the_Al_that_was_there_in_r2scan": "O at 1.70, O at 1.79, O at 1.82, O at 1.86 Å", "the_host_cells_atoms_by_number_of_bonds_in_r2scan": {"Al": {"4": 21, "5": 19, "6": 4}, "O": {"2": 3, "3": 55, "4": 8}}, "structure_before_relaxing_made_from_the_r2scan_host": {"lattice_angstrom": [[10.424, -0.027, -0.093], [-0.027, 10.313, 0.183], [-0.093, 0.183, 10.787]], "positions_angstrom": {"Al1": [9.85, 7.89, 7.23], "Al2": [8.38, 10.27, 3.46], "Al3": [8.18, 6.14, 5.24], "Al4": [0.93, 5.05, 7.98], "Al5": [5.69, 5.9, 3.45], "Al6": [1.79, 2.8, 6.66], "Al7": [2.08, 7.62, 9.2], "Al8": [0.08, 8.21, 1.06], "Al9": [9.79, 3.28, 1.02], "Al10": [8.71, 2.98, 4.95], "Al11": [10.12, 2.55, 9.22], "Al12": [8.47, 6.77, 2.45], "Al13": [10.08, 0.54, 0.66], "Al14": [3.24, 4.98, 10.33], "Al15": [7.33, 9.26, 1.21], "Al16": [2.07, 2.69, 1.3], "Al17": [3.7, 8.1, 3.71], "Al18": [0.57, 10.31, 8.27], "Al19": [4.55, 8.71, 7.82], "Al20": [1.11, 3.77, 4.0], "Al21": [7.0, 4.53, 1.14], "Al22": [7.27, 2.22, 7.83], "Al23": [0.56, 6.94, 4.16], "Al24": [3.09, 0.66, 7.78], "Al25": [1.94, 8.87, 6.0], "Al26": [5.42, 0.74, 9.89], "Al27": [2.8, 9.81, 0.2], "Al28": [8.32, 0.25, 6.35], "Al29": [4.83, 7.76, 10.85], "Al30": [5.78, 5.76, 9.36], "Al31": [1.36, 9.85, 2.83], "Al32": [8.49, 5.01, 8.98], "Al33": [4.83, 2.98, 2.82], "Al34": [5.96, 4.3, 5.68], "Al35": [7.58, 2.14, 2.01], "Al36": [8.29, 9.9, 9.42], "Al37": [4.92, 10.07, 2.38], "Al38": [0.58, 5.84, 0.12], "Al39": [6.44, 8.54, 5.09], "Al40": [7.16, 7.53, 7.83], "Al41": [2.79, 5.4, 2.52], "Al42": [4.75, 3.17, 8.2], "Al43": [2.83, 1.24, 3.98], "O44": [5.56, 4.17, 3.92], "O45": [1.97, 10.01, 4.57], "O46": [4.52, 1.31, 3.33], "O47": [7.72, 4.46, 5.35], "O48": [6.88, 5.97, 2.14], "O49": [10.33, 3.52, 5.09], "O50": [4.58, 10.24, 8.76], "O51": [5.96, 8.41, 6.79], "O52": [3.22, 9.2, 2.4], "O53": [8.24, 1.85, 3.64], "O54": [3.39, 2.39, 7.51], "O55": [9.81, 0.73, 9.14], "O56": [4.82, 5.53, 5.99], "O57": [9.09, 9.28, 0.43], "O58": [5.7, 8.5, 1.32], "O59": [8.51, 8.28, 8.72], "O60": [3.24, 8.37, 10.4], "O61": [0.69, 3.5, 2.28], "O62": [7.19, 5.14, 10.3], "O63": [3.4, 7.29, 7.88], "O64": [0.7, 7.7, 10.39], "O65": [2.95, 3.34, 10.73], "O66": [8.33, 1.98, 6.3], "O67": [3.35, 9.64, 6.79], "O68": [8.52, 3.22, 8.68], "O69": [0.81, 8.07, 2.81], "O70": [9.85, 5.92, 7.98], "O71": [3.28, 3.71, 2.51], "O72": [7.43, 0.41, 7.87], "O73": [9.67, 6.57, 1.18], "O74": [8.33, 7.39, 6.39], "O75": [7.07, 5.76, 8.03], "O76": [0.75, 3.31, 8.11], "O77": [4.43, 4.73, 8.86], "O78": [4.77, 5.8, 0.14], "O79": [2.07, 4.93, 6.65], "O80": [6.86, 10.19, 10.44], "O81": [9.73, 9.74, 6.96], "O82": [2.08, 0.24, 9.22], "O83": [9.32, 6.28, 3.92], "O84": [8.41, 3.87, 1.92], "O85": [2.13, 5.55, 0.95], "O86": [8.74, 1.76, 0.73], "O87": [8.11, 8.49, 2.66], "O88": [1.13, 9.77, 0.95], "O89": [5.97, 3.09, 6.9], "O90": [7.7, 9.79, 5.05], "O91": [1.84, 5.76, 9.33], "O92": [1.09, 8.53, 7.98], "O93": [2.3, 2.68, 4.87], "O94": [6.9, 0.36, 2.12], "O95": [0.58, 2.12, 0.19], "O96": [2.08, 1.26, 2.37], "O97": [9.89, 4.59, 10.34], "O98": [0.5, 7.74, 5.73], "O99": [5.18, 9.02, 3.98], "O100": [2.96, 7.53, 5.2], "O101": [1.43, 1.04, 6.93], "O102": [5.89, 2.27, 9.2], "O103": [5.72, 7.63, 9.23], "O104": [1.58, 5.5, 3.81], "O105": [10.02, 0.15, 2.51], "O106": [4.37, 0.39, 0.47], "O107": [6.69, 6.85, 4.54], "O108": [6.06, 3.04, 1.57], "O109": [4.11, 6.49, 2.99], "Os110": [3.32, 6.19, 6.44]}}, "gap_in_hse06_ev": 5.44, "gap_in_r2scan_ev": 4.34, "levels": [{"charges": "+3/+2", "above_valence_edge_in_hse06_ev": 0.46, "below_conduction_edge_in_hse06_ev": 4.98, "above_valence_edge_in_r2scan_ev": -0.08}, {"charges": "+2/+1", "above_valence_edge_in_hse06_ev": 1.65, "below_conduction_edge_in_hse06_ev": 3.78, "above_valence_edge_in_r2scan_ev": 0.95}, {"charges": "+1/0", "above_valence_edge_in_hse06_ev": 2.86, "below_conduction_edge_in_hse06_ev": 2.58, "above_valence_edge_in_r2scan_ev": 2.1}, {"charges": "0/−1", "above_valence_edge_in_hse06_ev": 3.37, "below_conduction_edge_in_hse06_ev": 2.06, "above_valence_edge_in_r2scan_ev": 2.47}], "vertical_levels": [{"from_charge": "+3", "to_charge": "+2", "above_valence_edge_in_hse06_ev": 1.75, "below_conduction_edge_in_hse06_ev": 3.68}, {"from_charge": "+2", "to_charge": "+3", "above_valence_edge_in_hse06_ev": -1.09, "below_conduction_edge_in_hse06_ev": 6.52, "notes_on_hse06": ["Here it lies within the valence band."]}, {"from_charge": "+2", "to_charge": "+1", "above_valence_edge_in_hse06_ev": 2.89, "below_conduction_edge_in_hse06_ev": 2.55}, {"from_charge": "+1", "to_charge": "+2", "above_valence_edge_in_hse06_ev": 0.51, "below_conduction_edge_in_hse06_ev": 4.93}, {"from_charge": "+1", "to_charge": "0", "above_valence_edge_in_hse06_ev": 4.08, "below_conduction_edge_in_hse06_ev": 1.36}, {"from_charge": "0", "to_charge": "+1", "above_valence_edge_in_hse06_ev": 1.71, "below_conduction_edge_in_hse06_ev": 3.72}, {"from_charge": "0", "to_charge": "−1", "above_valence_edge_in_hse06_ev": 5.6, "below_conduction_edge_in_hse06_ev": -0.16, "notes_on_hse06": ["Here it lies within the conduction band."]}, {"from_charge": "−1", "to_charge": "0", "above_valence_edge_in_hse06_ev": 1.48, "below_conduction_edge_in_hse06_ev": 3.96}], "u_by_charge_in_hse06_ev": {"+2": 1.2, "+1": 1.2, "0": 0.52}, "states_in_hse06": [{"charge": "+3", "unpaired_electrons": 2, "carriers": "on or beside the defect", "lowest_of_the_charges_tried_at_fermi_levels": "below 0.46 eV", "formation_energy_in_r2scan_ev": 6.35, "correction_included_in_hse06_ev": 2.69, "bonds_of_the_added_Os": "O at 1.75, O at 1.78, O at 1.78, O at 1.95, O at 2.10 Å", "atoms_with_most_spin": [{"atom": "Os110", "spin": 1.19}, {"atom": "O79", "spin": 0.2, "from_the_added_atom_angstrom": 1.8, "bonds": "Os at 1.78, Al at 1.86 Å"}, {"atom": "O63", "spin": 0.18, "from_the_added_atom_angstrom": 1.8, "bonds": "Os at 1.78, Al at 1.92, Al at 2.17 Å"}, {"atom": "O100", "spin": 0.16, "from_the_added_atom_angstrom": 1.9, "bonds": "Al at 1.91, Os at 1.95, Al at 1.96 Å"}], "unpaired_electrons_tried_in_either_method": [0, 2, 4], "starts": {"HSE06": 1, "r²SCAN": 19}, "largest_force_ev_per_angstrom": 0.014, "relaxed_positions_of_atoms_that_moved_over_0.15_angstrom": {"Al4": [0.9, 5.0, 8.12], "Al6": [1.56, 2.51, 6.52], "Al7": [1.97, 7.67, 9.39], "Al10": [8.85, 2.9, 4.98], "Al14": [3.05, 5.09, 10.52], "Al17": [3.59, 8.25, 3.76], "Al19": [4.75, 8.89, 7.87], "Al26": [5.44, 0.9, 9.93], "Al34": [6.11, 4.12, 5.49], "Al38": [0.4, 5.88, 0.32], "Al42": [4.68, 3.15, 8.0], "Al43": [2.95, 1.17, 3.94], "O45": [2.26, 9.8, 4.51], "O49": [10.54, 3.27, 5.21], "O54": [3.25, 2.37, 7.45], "O56": [4.92, 5.47, 5.79], "O63": [3.6, 7.36, 7.98], "O77": [4.41, 4.91, 8.26], "O78": [4.7, 5.78, -0.08], "O79": [2.06, 5.17, 6.68], "O89": [5.93, 2.98, 6.74], "O100": [3.11, 7.45, 5.42], "O101": [1.42, 0.79, 6.87], "O102": [5.83, 2.42, 9.12], "Os110": [3.58, 6.09, 6.74]}}, {"charge": "+2", "unpaired_electrons": 3, "carriers": "on or beside the defect", "lowest_of_the_charges_tried_at_fermi_levels": "above 0.46 eV and below 1.65 eV", "formation_energy_in_r2scan_ev": 6.26, "correction_included_in_hse06_ev": 1.31, "bonds_of_the_added_Os": "O at 1.84, O at 1.86, O at 1.90, O at 1.95, O at 2.15, O at 2.41 Å", "atoms_with_most_spin": [{"atom": "Os110", "spin": 1.92}, {"atom": "O56", "spin": 0.34, "from_the_added_atom_angstrom": 1.8, "bonds": "Al at 1.78, Os at 1.84 Å"}, {"atom": "O63", "spin": 0.27, "from_the_added_atom_angstrom": 1.9, "bonds": "Os at 1.86, Al at 1.94, Al at 2.31 Å"}, {"atom": "O79", "spin": 0.2, "from_the_added_atom_angstrom": 1.9, "bonds": "Al at 1.78, Os at 1.90, Al at 2.05 Å"}], "other_minima": [{"uncorrected_energy_over_this_in_hse06_ev": 0.06, "unpaired_electrons": 1}, {"uncorrected_energy_over_this_in_hse06_ev": 0.21, "unpaired_electrons": 3}], "unpaired_electrons_tried_in_either_method": [1, 3], "starts": {"HSE06": 3, "r²SCAN": 15}, "largest_force_ev_per_angstrom": 0.039, "relaxed_positions_of_atoms_that_moved_over_0.15_angstrom": {"Al1": [9.75, 7.84, 7.59], "Al4": [0.89, 4.97, 8.17], "Al7": [1.94, 7.59, 9.38], "Al17": [3.92, 8.16, 3.38], "Al25": [2.14, 9.01, 5.8], "Al37": [4.98, 10.25, 2.32], "Al38": [0.5, 5.81, 0.38], "O45": [1.96, 10.16, 4.51], "O49": [10.22, 3.65, 4.99], "O52": [3.25, 9.3, 2.26], "O56": [4.48, 5.39, 5.9], "O63": [3.34, 7.21, 7.58], "O64": [0.62, 7.61, 10.55], "O73": [9.69, 6.57, 1.39], "O79": [1.93, 4.76, 6.74], "O83": [9.35, 6.38, 4.05], "O92": [0.98, 8.44, 8.2], "O98": [1.09, 7.47, 5.79], "O99": [5.31, 9.12, 3.8], "O100": [3.32, 7.84, 4.98], "O103": [5.6, 7.61, 9.1], "O104": [1.78, 5.54, 4.01], "Os110": [2.86, 6.27, 6.04]}}, {"charge": "+1", "unpaired_electrons": 2, "carriers": "on or beside the defect", "lowest_of_the_charges_tried_at_fermi_levels": "above 1.65 eV and below 2.86 eV", "formation_energy_in_r2scan_ev": 7.21, "correction_included_in_hse06_ev": 0.44, "bonds_of_the_added_Os": "O at 1.87, O at 1.98, O at 1.98, O at 2.02, O at 2.19, O at 2.38 Å", "atoms_with_most_spin": [{"atom": "Os110", "spin": 1.4}, {"atom": "O56", "spin": 0.28, "from_the_added_atom_angstrom": 1.9, "bonds": "Al at 1.75, Os at 1.87 Å"}], "other_minima": [{"uncorrected_energy_over_this_in_hse06_ev": 0.05, "unpaired_electrons": 0}, {"uncorrected_energy_over_this_in_hse06_ev": 0.14, "unpaired_electrons": 2}, {"uncorrected_energy_over_this_in_hse06_ev": 0.25, "unpaired_electrons": 0}, {"uncorrected_energy_over_this_in_hse06_ev": 0.32, "unpaired_electrons": 4}], "unpaired_electrons_tried_in_either_method": [0, 2, 4], "starts": {"HSE06": 7, "r²SCAN": 19}, "largest_force_ev_per_angstrom": 0.038, "relaxed_positions_of_atoms_that_moved_over_0.15_angstrom": {"Al1": [9.77, 7.85, 7.53], "Al4": [0.88, 4.94, 8.14], "Al17": [3.89, 8.17, 3.41], "Al25": [2.13, 9.0, 5.83], "Al37": [4.97, 10.23, 2.31], "O49": [10.17, 3.67, 4.95], "O52": [3.25, 9.29, 2.26], "O56": [4.48, 5.38, 6.04], "O63": [3.29, 7.28, 7.72], "O76": [0.7, 3.2, 8.21], "O79": [1.89, 4.66, 6.74], "O92": [0.98, 8.48, 8.14], "O98": [1.03, 7.48, 5.77], "O99": [5.31, 9.11, 3.79], "O100": [3.29, 7.88, 5.0], "O104": [1.78, 5.54, 4.02], "Os110": [2.83, 6.26, 6.04]}}, {"charge": "0", "unpaired_electrons": 1, "carriers": "on or beside the defect", "lowest_of_the_charges_tried_at_fermi_levels": "above 2.86 eV and below 3.37 eV", "formation_energy_in_r2scan_ev": 9.32, "bonds_of_the_added_Os": "O at 1.98, O at 1.99, O at 1.99, O at 2.11, O at 2.37, O at 2.44 Å", "atoms_with_most_spin": [{"atom": "Os110", "spin": 0.76}], "other_minima": [{"uncorrected_energy_over_this_in_hse06_ev": 0.18, "unpaired_electrons": 3}, {"uncorrected_energy_over_this_in_hse06_ev": 0.41, "unpaired_electrons": 5}], "unpaired_electrons_tried_in_either_method": [1, 3, 5], "starts": {"HSE06": 4, "r²SCAN": 18}, "largest_force_ev_per_angstrom": 0.031, "relaxed_positions_of_atoms_that_moved_over_0.15_angstrom": {"Al4": [0.9, 4.93, 8.11], "Al10": [8.57, 3.02, 4.9], "Al17": [3.83, 8.16, 3.43], "Al25": [2.01, 9.01, 5.87], "Al34": [5.82, 4.4, 5.72], "Al37": [4.95, 10.2, 2.31], "O45": [1.84, 10.17, 4.54], "O49": [10.13, 3.68, 4.93], "O52": [3.23, 9.3, 2.27], "O56": [4.58, 5.53, 5.99], "O76": [0.71, 3.18, 8.22], "O79": [1.93, 4.61, 6.75], "O92": [1.01, 8.51, 8.14], "O98": [0.77, 7.57, 5.84], "O99": [5.26, 9.09, 3.84], "O100": [3.01, 7.88, 4.89], "O104": [1.73, 5.53, 3.99], "Os110": [2.75, 6.29, 6.07]}}, {"charge": "−1", "unpaired_electrons": 4, "carriers": "on or beside the defect", "lowest_of_the_charges_tried_at_fermi_levels": "above 3.37 eV", "formation_energy_in_r2scan_ev": 11.78, "correction_included_in_hse06_ev": -0.05, "bonds_of_the_added_Os": "O at 1.94, O at 1.97, O at 2.31 Å", "atoms_with_most_spin": [{"atom": "Os110", "spin": 3.16}, {"atom": "O79", "spin": 0.21, "from_the_added_atom_angstrom": 1.9, "bonds": "Al at 1.76, Os at 1.94, Al at 1.95 Å"}, {"atom": "O56", "spin": 0.21, "from_the_added_atom_angstrom": 2.0, "bonds": "Al at 1.79, Al at 1.97, Os at 1.97 Å"}, {"atom": "O63", "spin": 0.14, "from_the_added_atom_angstrom": 2.3, "bonds": "Al at 1.76, Al at 1.85, Os at 2.31 Å"}], "other_minima": [{"uncorrected_energy_over_this_in_hse06_ev": 0.44, "unpaired_electrons": 2}], "unpaired_electrons_tried_in_either_method": [0, 2, 4], "starts": {"HSE06": 3, "r²SCAN": 15}, "largest_force_ev_per_angstrom": 0.017, "relaxed_positions_of_atoms_that_moved_over_0.15_angstrom": {"Al3": [8.38, 6.17, 5.27], "Al4": [0.85, 4.94, 8.1], "Al5": [5.77, 5.94, 3.63], "Al12": [8.46, 6.83, 2.65], "Al17": [3.75, 8.08, 3.48], "Al23": [0.84, 7.04, 4.24], "Al25": [1.98, 8.95, 5.79], "Al38": [0.51, 5.81, 0.3], "O45": [1.9, 10.19, 4.51], "O56": [5.27, 5.98, 5.53], "O64": [0.72, 7.61, 10.54], "O70": [9.78, 5.79, 8.03], "O76": [0.7, 3.18, 8.18], "O79": [1.88, 4.67, 6.7], "O83": [9.54, 6.33, 4.0], "O92": [0.96, 8.53, 8.23], "O98": [0.52, 7.86, 5.83], "O100": [2.64, 7.68, 4.71], "O107": [7.07, 7.0, 4.35], "Os110": [3.55, 5.64, 6.43]}}]}